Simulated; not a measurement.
{"formula": "AgPd2Se4", "space_group": "Fd-3m", "property": "optical response and colour of a metal", "method": {"name": "r²SCAN", "program": "dft", "known_error": "In our tests on 21 metals, its reflectance near 633 nm missed the measured one by 4 percentage points in the median, but by 19 to 28 in copper, TiN and AuAl₂, and in an earlier test by 38 in VN."}, "notes": ["The spectrum is that of independent particles, without local fields or spin–orbit coupling. The free electrons' damping isn't calculated, but taken as 0.1 eV. The transitions between bands are smeared by 0.1 eV, and their lifetimes, which would smooth peaks and dips, are left out.", "A reflectance is a flat surface's at normal incidence, and the colour is that of its mirror reflection in daylight. They and ε are means over polarisations. The film is free-standing and has that mean ε, and the sunlight is AM1.5G. The sphere is far smaller than the wavelength, and a value for a range is a mean over photon energy. The dip is the lowest clear local minimum from 390 to 750 nm, and its place is only rough.", "The lowest plasmon is taken as the first energy at which ε₁ rises through zero with an ε₂ under 2, or under 5 if that zero is sharp. The strongest peak of energy loss can lie far higher. Over 8 eV ε₁ often grazes zero, so the plasmon can be many eV wide, and another zero could have counted. Its energy hasn't been tested against measurement."], "structure": {"origin_choice": 2, "cell": {"a": 10.755}, "sites": [["Ag", "8a", 0.125, 0.125, 0.125], ["Pd", "16d", 0.5, 0.5, 0.5], ["Se", "32e", 0.2646, 0.2646, 0.2646]], "relaxed_in": "r²SCAN", "starting_structure": "a calculated one from the Alexandria database"}, "values": {"unscreened_plasma_energy_of_free_electrons_eV": 2.63, "lowest_plasmon_eV": 17.74, "interband_onset_eV": null, "reflectance_percent": {"450 nm": 52, "550 nm": 48, "633 nm": 53, "650 nm": 52}, "permittivity_at_633_nm": {"ε1": 0.54, "ε2": 19}, "dip_in_reflectance": {"wavelength_nm": 520, "reflectance_percent": 47}, "interband_ε2": {"0.5 eV": 40, "0.75 eV": 12, "1 eV": 16, "1.25 eV": 23, "1.5 eV": 21, "2 eV": 18, "3 eV": 11, "5 eV": 3.7}, "colour_CIELAB": {"L*": 76, "a*": 4, "b*": -2, "C*": 5}, "sunlight_absorbed_by_an_opaque_piece_percent": 49, "daylight_through_a_10_nm_film_percent": 29, "absorption_of_a_small_sphere_in_water_um2_per_um3": {"400 to 700 nm": 18, "700 to 1350 nm": 5.8}, "mean_interband_ε2_from_800_to_2500_nm": 19}, "ground_state": {"method": "r²SCAN", "program": "dft", "energy_above_hull_meV_per_atom": 27, "magnetic_order": "none"}, "notes_on_the_results": {"notes": ["The mean ε₁ first rises through zero at 0.79 eV, but with an ε₂ of 13 that is too damped to count as a plasmon. The lowest zero that is sharp, or has little loss, is the plasmon at 17.74 eV.", "Up to 8 eV, the mean ε₂ of the transitions between bands has local peaks of 25 at 1.2 eV and 5.0 at 4.2 eV. It is already over 1 at 0.3 eV, the lowest energy that is looked at, so no onset is given. A clear window, in which it stays under 1 just above the plasmon, is looked for only where the plasmon lies under 5 eV.", "Between 0.5 and 5 eV, a small sphere of it in water absorbs with its most prominent peak at 3.64 eV, where its cross-section for each volume is 93 μm² per μm³ and ε is −2.2 + 3.8i. The sphere's plasmon needs ε₁ near −3.5 and a small ε₂."]}, "run_times": {"this_property": ["r²SCAN single point with independent-particle optics (14 atoms, 6×6×6 k-mesh, 230 bands, k·p interpolation between the k-points): 81 s on 4 vCPUs (AMD EPYC)."]}}